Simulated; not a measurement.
{"formula": "Mg2Ir12Si7", "space_group": "P-6", "property": "Mössbauer parameters", "of": {"nucleus": "193Ir"}, "method": {"name": "r²SCAN", "program": "dft", "known_error": "These runs use's own PAW data, which differ from the ground state's."}, "notes": ["Spin–orbit coupling is left out, which can move the gradients at and beside Ir. In our tests it moved some heavy elements' by next to nothing, and Bi's in Bi₂Se₃ by over half.", "Where the asymmetry is near 1, the signs and Vzz's axis say little."], "structure": {"cell": {"a": 9.589, "c": 3.842}, "sites": [["Mg", "1a", 0, 0, 0], ["Mg", "1d", "1/3", "2/3", 0.5], ["Ir", "3j", 0.1059, 0.3996, 0], ["Ir", "3j", 0.3927, 0.217, 0], ["Ir", "3k", 0.0537, 0.7778, 0.5], ["Ir", "3k", 0.5364, 0.107, 0.5], ["Si", "1e", "2/3", "1/3", 0], ["Si", "3j", 0.0806, 0.6273, 0], ["Si", "3k", 0.2592, 0.0448, 0.5]], "relaxed_in": "r²SCAN", "starting_structure": "a calculated one from the Alexandria database"}, "values": {"sites": {"Ir1": {"isomer_shift_mm_per_s": -0.09, "quadrupole_splitting_mm_per_s": -2.87, "Vzz_1e21_V_per_m2": -18.6, "asymmetry": 0.07, "Vzz_axis": "at right angles to c (towards a neighbouring Si)"}, "Ir2": {"isomer_shift_mm_per_s": -0.09, "quadrupole_splitting_mm_per_s": 0.5, "Vzz_1e21_V_per_m2": 2.82, "asymmetry": 1.0}, "Ir3": {"isomer_shift_mm_per_s": -0.16, "quadrupole_splitting_mm_per_s": -2.7, "Vzz_1e21_V_per_m2": -15.6, "asymmetry": 0.87, "Vzz_axis": "at right angles to c"}, "Ir4": {"isomer_shift_mm_per_s": -1.37, "quadrupole_splitting_mm_per_s": 2.51, "Vzz_1e21_V_per_m2": 16.0, "asymmetry": 0.32, "Vzz_axis": "at right angles to c"}}, "mean_isomer_shift_mm_per_s": -0.43}, "ground_state": {"method": "r²SCAN", "program": "dft", "energy_above_hull_meV_per_atom": 24, "magnetic_order": "none"}, "notes_on_the_results": {"notes": ["The parameters are for atoms at rest. Velocities are for the γ ray of 73 keV. The splitting has the sign of eQVzz, for the ground level's tabulated quadrupole moment Q of +751 mb (Stone, IAEA, INDC(NDS)-0833, 2021). A site's number counts its element's sites in the structure's order.", "At Ir2 the asymmetry is so near 1 that the quadrupole splitting and Vzz have no sign.", "By Löwdin's projections in the DFT code, Ir1's d orbitals hold 8.17 electrons, and dxy + dx²−y² − (dxz + dyz)/2 − dz² is +0.02, with z along the axis of Vzz; Ir3's d orbitals hold 8.17 electrons, and dxy + dx²−y² − (dxz + dyz)/2 − dz² is +0.10, with z along the axis of Vzz; Ir4's d orbitals hold 8.08 electrons, and dxy + dx²−y² − (dxz + dyz)/2 − dz² is 0.00, with z along the axis of Vzz. These counts move charge from anions to cations, so they compare only between sites with like neighbours, and to about 0.03 electron. A positive imbalance makes Vzz more positive, but uneven p orbitals, which aren't counted, often outweigh it.", "The isomer shift is against Ir metal, from the density at the nucleus by a straight line that is fitted to the measured shifts of 7 sites. So few sites make the known error itself unsure, and five of them are complex ions, which we calculated in salts of our own choice."]}, "run_times": {"this_property": ["r²SCAN single point with electric field gradients (21 atoms, 833 k-points): 2.8 min on 4 vCPUs (Intel Xeon).", "r²SCAN single point with electric field gradients on a coarser k-mesh as a check (21 atoms, 351 k-points): 1.8 min on 4 vCPUs (Intel Xeon).", "r²SCAN single point (21 atoms, 351 k-points): 16 s on 16 vCPUs (AMD EPYC).", "Together these used 22 vCPU-minutes."]}}